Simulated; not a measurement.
{"formula": "Ti7Rh", "space_group": "Immm", "property": "pair of antisites", "of": {"defect": "Rh and Ti on each other's sites", "charge": 0}, "method": {"name": "r²SCAN supercell, relaxed in a fixed cell", "program": "dft", "known_error": "It wasn't checked against measurement; in our tests larger cells changed it by up to 0.52 eV, and may change it by more where the two atoms aren't neighbours or leave their sites."}, "notes": ["An element's sites are numbered in the order in which the structure lists them."], "caution": "Some of these results are doubtful; see the notes after them.", "structure": {"cell": {"a": 3.091, "b": 4.525, "c": 18.902}, "sites": [["Ti", "2a", 0, 0, 0], ["Ti", "4i", 0, 0, 0.2644], ["Ti", "4j", 0.5, 0, 0.1312], ["Ti", "4j", 0.5, 0, 0.3894], ["Rh", "2c", 0.5, 0.5, 0]], "relaxed_in": "r²SCAN", "starting_structure": "a calculated one from the Alexandria database"}, "values": {"energy_to_exchange_two_nearby_atoms_eV": null}, "ground_state": {"method": "r²SCAN", "program": "dft", "energy_above_hull_meV_per_atom": 48, "magnetic_order": "antiferromagnetic"}, "notes_on_the_results": {"notes": ["Those differ slightly, which adds to the error of any difference between the runs, and can by itself fail a check.", "Its energy isn't settled. The relaxation of its likeliest form didn't finish, and that may lie lower than the rest. It changes the moments of atoms over 5.1 Å away by up to 0.7 μB, so the supercell has left the crystal's magnetic state. In a supercell of 64 atoms that repeats every 10.3 Å, the calculation gave 0.08 eV for the exchange of Rh–Ti2 (4.45 Å). The cell's net moment changed by 2.17 μB. A lone swap's energy in this crystal may be very different, so nothing here counts as a value. A learned potential (PET-OMat) gave DFT its first guess.", "The remaining notes are on the crystal's structure and ground state.", "Only some starts reach its moments, and DFT often gives such a metal moments that the real one lacks, so this one's may not be real."]}, "run_times": {"this_property": ["The learned potential PET-OMat, relaxations of a supercell with an antisite pair (64 atoms, 4 defect positions): 30 s on 16 vCPUs (AMD EPYC).", "r²SCAN relaxation in a fixed cell, with its SCF unconverged, 2 runs (64 atoms, 16 k-points, spin-polarised): 44 min and 2.8 h (3 steps) on 16 vCPUs (AMD EPYC).", "r²SCAN relaxation in a fixed cell, unfinished, 2 runs (64 atoms, 16 k-points, spin-polarised): 5.0 h each on 32 vCPUs (AMD EPYC).", "r²SCAN relaxation in a fixed cell (64 atoms, 16 k-points, spin-polarised, 7 steps): 10 min on 16 vCPUs (AMD EPYC).", "r²SCAN single point, 6 runs (spin-polarised): from 30 s (16 atoms, 64 k-points) to 18 min (64 atoms, 150 k-points) on 16 vCPUs (AMD EPYC), summing to 34 min.", "r²SCAN relaxation in a fixed cell (64 atoms, 16 k-points, spin-polarised, 5 steps): 78 min on 16 vCPUs (AMD EPYC).", "Together these used 408 vCPU-hours.", "Its runs, timed or not, include those on the perfect crystal."]}}